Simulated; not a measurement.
{"formula": "C10H8BrS8", "space_group": "C2/c", "property": "optical response and colour of a metal", "method": {"name": "r²SCAN+rVV10", "program": "dft", "known_error": "In our tests on 21 metals, its reflectance near 633 nm missed the measured one by 4 percentage points in the median, but by 19 to 28 in copper, TiN and AuAl₂, and in an earlier test by 38 in VN."}, "notes": ["The spectrum is that of independent particles, without local fields or spin–orbit coupling. The free electrons' damping isn't calculated, but taken as 0.1 eV. The transitions between bands are smeared by 0.1 eV, and their lifetimes, which would smooth peaks and dips, are left out.", "A reflectance is a flat surface's at normal incidence, and the colour is that of its mirror reflection in daylight. They and ε are means over polarisations. The film is free-standing and has that mean ε, and the sunlight is AM1.5G. The sphere is far smaller than the wavelength, and a value for a range is a mean over photon energy."], "caution": "The crystal's structure or ground state is in some doubt; see the notes after the results.", "structure": {"cell": {"a": 12.638, "b": 10.894, "c": 11.128, "beta": 102.19}, "sites": [["C", "8f", 0.0338, 0.0026, 0.0574], ["C", "8f", 0.1551, 0.0735, 0.2594], ["C", "8f", 0.1591, 0.052, 0.7635], ["C", "8f", 0.1632, 0.4257, 0.5649], ["C", "8f", 0.1928, 0.4556, 0.0105], ["H", "8f", 0.1142, 0.3722, 0.4901], ["H", "8f", 0.1191, 0.4031, 0.975], ["H", "8f", 0.1176, 0.4426, 0.6366], ["H", "8f", 0.2335, 0.4719, 0.9349], ["S", "8f", 0.0761, 0.1399, 0.1285], ["S", "8f", 0.0845, 0.1285, 0.6361], ["S", "8f", 0.2214, 0.1714, 0.3731], ["S", "8f", 0.2248, 0.1481, 0.8791], ["Br", "4e", 0, 0.4126, 0.25]], "relaxed_in": "r²SCAN+rVV10", "starting_structure": "a measured one from the Crystallography Open Database"}, "values": {"unscreened_plasma_energy_of_free_electrons_eV": null, "polarisation_of_plasmon_and_onset": "none, as they are those of the mean ε", "lowest_plasmon_eV": null, "interband_onset_eV": 0.53, "reflectance_percent": {"450 nm": 17, "550 nm": 13, "633 nm": 11, "650 nm": 11}, "permittivity_at_633_nm": {"ε1": 4.0, "ε2": 0.61}, "interband_ε2": {"0.5 eV": 0.69, "0.75 eV": 2.6, "1 eV": 3.9, "1.25 eV": 1.7, "1.5 eV": 0.82, "2 eV": 0.54, "3 eV": 2.1, "5 eV": 2.6}, "colour_CIELAB": {"L*": 43, "a*": -3, "b*": -7, "C*": 8}, "sunlight_absorbed_by_an_opaque_piece_percent": 85, "daylight_through_a_10_nm_film_percent": 91, "width_of_hyperbolic_range_eV": 0.41, "absorption_of_a_small_sphere_in_water_um2_per_um3": {"400 to 700 nm": 3.4, "700 to 1350 nm": 5.0}, "mean_interband_ε2_from_800_to_2500_nm": 2.2}, "ground_state": {"method": "r²SCAN+rVV10", "program": "dft", "energy_above_hull_meV_per_atom": 196, "magnetic_order": "none"}, "notes_on_the_results": {"notes": ["In this method it is a semimetal, whose few free carriers depend on how the Fermi level is smeared. Their plasma energy comes out about 1.0 eV (1.6 nearly perpendicular to the ab plane, 0.7 at 4° from a and 0.4 along b), which is too rough to count as a value, and the plasmon gets none either.", "Up to 8 eV, the mean ε₂ of the transitions between bands has local peaks of 3.8 at 1.0 eV, 2.2 at 3.0 eV, 3.3 at 3.6 eV and 3.2 at 4.6 eV. It first reaches 1 at 0.53 eV.", "At 633 nm, by axis, ε is 2.7 + 0.21i at 31° from c, 3.7 + 0.56i at 43° from a and 5.6 + 1.1i along b. Depending on the polarisation, the reflectance runs from 6 to 17%, a contrast of 11 points.", "Between 0.5 and 5 eV, a small sphere of it in water absorbs with its most prominent peak at 0.60 eV, where its cross-section for each volume is 17 μm² per μm³ and ε is −3.5 + 1.3i for the polarisation that absorbs most. By 5 eV that cross-section has risen further, to 28. The sphere's plasmon needs ε₁ near −3.5 and a small ε₂.", "From 0.31 eV to 0.72 eV the crystal is hyperbolic: ε₁ is negative for one polarisation and positive for another, and in both larger in size than ε₂. The loss matters least at 0.42 eV, where ε is −14 + 3.4i at 5° from c and 3.9 + 0.38i along b. Its lower end is set by the positive ε₁, and just beyond it ε is 0.86 + 1.3i along b. Its upper end is set by the negative ε₁, and just beyond it ε is −0.93 + 1.1i at 19° from c.", "The remaining notes are on the crystal's structure and ground state.", "The ground state's bands, in r²SCAN+rVV10, touch or overlap only slightly, and that functional can close a real gap."]}, "run_times": {"this_property": ["r²SCAN+rVV10 single point with independent-particle optics (54 atoms, 96 k-points, 24-point k-mesh for the optics, 334 bands, k·p interpolation between the k-points): 74 s on 16 vCPUs (AMD EPYC)."]}}